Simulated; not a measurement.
{"formula": "CoAuSe2", "space_group": "R-3m", "property": "orbital make-up of the electronic states", "method": {"name": "r²SCAN, with Löwdin's projections of the states", "program": "our DFT code", "known_error": "In our tests on 61 crystals, our DFT code and VASP agreed within 0.05 eV on a centre and 1 point on a share nine times in ten, but another choice of orbitals often changes a share by 10 to 60% of itself, and typically moves a centre by 0.1 eV, or by 0.3 for an early metal's d and 0.7 for a metal's p."}, "notes": ["Our DFT code projects the states on free atoms' orbitals, made orthogonal by Löwdin's method, and our own script averages over energy, so counts and shares are approximate.", "A shell's centre is the mean energy of the middle 80% of its filled states, over all its element's atoms, and its marks are the means around their 10% and 90% points. Its count includes its share of the bonds, so a formally empty shell has one too.", "Energies are from the Fermi level, and states are counted down to −12 eV, or −17 for Se 4p. A shell may have gaps between its marks, so its centre is a mean and needn't be a level. Weight in a distant band can pull a mark far out, and the centre too.", "Densities of states are of both spins, and are converged to about 5%, except beside narrow peaks and in dips. Those at the Fermi level are averaged over about 0.1 eV, so beside a steep edge they take in its tail.", "The rest of the states lies in shells that aren't named, such as most elements' outer s, or in no orbital, as between the atoms. Most metals' empty p shells aren't projected on, so their neighbours' counts and shares take in part of that weight.", "These states are calculated without spin–orbit coupling, which would split Au 5d and Se 4p."], "caution": "The crystal's structure or ground state is in some doubt; see the notes after the results.", "structure": {"cell": {"a": 3.539, "c": 21.808}, "sites": [["Co", "3a", 0, 0, 0], ["Au", "3b", 0, 0, 0.5], ["Se", "6c", 0, 0, 0.3885]], "relaxed_in": "r²SCAN", "starting_structure": "a calculated one from the Alexandria database"}, "values": {"filled_shells": {"Co 3d": {"electrons_per_atom": 7.7, "centre_eV": -2.13, "lower_mark_eV": -4.3, "upper_mark_eV": -1.1}, "Au 5d": {"electrons_per_atom": 9.6, "centre_eV": -3.73, "lower_mark_eV": -5.3, "upper_mark_eV": -2.5}, "Se 4p": {"electrons_per_atom": 4.5, "centre_eV": -4.16, "lower_mark_eV": -6.8, "upper_mark_eV": -1.3}}, "states_at_the_fermi_level_per_eV_per_atom": 0.047, "mean_states_per_eV_per_atom_in_ranges_from_the_fermi_level": {"−1.5 to 0 eV": 0.57, "−0.3 to 0 eV": 0.074, "0 to 0.3 eV": 0.1, "0 to 1.5 eV": 0.47}, "shares_at_the_fermi_level_percent": {"Se 4p": 46, "Co 3d": 36, "Au 5d": 6, "the rest": 13}, "states_at_the_fermi_level_per_eV_per_atom_of_its_element": {"Co 3d": 0.068, "Au 5d": 0.01, "Se 4p": 0.044}}, "ground_state": {"method": "r²SCAN", "program": "our DFT code", "energy_above_hull_meV_per_atom": 0, "magnetic_order": "none"}, "notes_on_the_results": {"notes": ["Within 1.5 eV of the Fermi level the density of states, per eV and atom and averaged over about 0.1 eV, is highest (1.79) at the lower end of that range. Within 1.5 eV of the Fermi level it is lowest (0.043) at −0.05 eV.", "The remaining notes are on the crystal's structure and ground state.", "The crystal's relaxation began in space group C2/m with 8 atoms in the primitive cell, and ended within 0.03 Å of the higher symmetry of space group R-3m.", "The ground state's bands, in r²SCAN, touch or overlap only slightly, and that functional can close a real gap.", "Spin–orbit coupling takes the ground state's density of states at the Fermi level from 0.05 to 0.08 per eV per atom."]}, "run_times": {"this_property": ["Our DFT code, r²SCAN single point with density of states (4 atoms, 12×12×12 k-mesh, 22×22×22 k-mesh for the density of states): 17 s on 16 vCPUs (Intel Xeon)."]}}